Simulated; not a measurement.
{"formula": "Rb2Tl2RhO6", "space_group": "C2/m", "property": "relaxed structure and formation energy", "method": {"name": "r²SCAN", "program": "our DFT code", "known_error": "On oxides and halides in our tests, it missed measured formation enthalpies by 0.07 eV per atom and volumes by 1% on average. Its competing phases and elements may have used any of our builds. Put on one zero, their energies agreed within 0.13 meV per atom in nine of ten, but about one magnetic run in fifty ended in another state."}, "notes": ["A learned potential took the relaxation's first steps, and DFT finished it. No distortion of lower symmetry was looked for, except any that an order of spins or orbitals brings, so the crystal may be unstable against one.", "The values with spin–orbit coupling rest on a further run, with no atom moved and the spins started along c. All the others leave it out. In our tests on six compounds, our DFT code and VASP differed by 0.01 eV per atom on average in the coupling's effect on the formation energy.", "The hull is built from a list of measured and predicted phases of these elements, in the same method. Most of those were relaxed by a learned potential and then loosely by DFT, which in a few left the potential's cell as it was.", "In our tests the cohesive energies of 22 transition metals missed by 0.4 eV per atom on average, and a compound carries its elements' errors in proportion.", "Without spin–orbit coupling, which lowers free atoms of Tl, Pb, Bi and Po, the cohesive energy is too high.", "The states at the Fermi level are averaged over about 0.1 eV.", "A label such as O1 counts that element's sites, in the structure's order.", "The formation energy is relative to bcc Rb, hcp Tl, fcc Rh and O₂ molecules.", "Our list of phases has no other structure of this formula, so none was compared.", "Without a U, r²SCAN can turn an insulating oxide or halide with moments into a metal.", "The magnetic orders were compared without spin–orbit coupling, which is strong on Rh, and can change which is lowest.", "r²SCAN can give a metal moments that are too large, or that the real one lacks, and can choose the wrong order."], "caution": "Some of these results are doubtful; see the notes after them.", "structure": {"cell": {"a": 5.83, "b": 9.904, "c": 6.724, "beta": 107.05}, "sites": [["Rb", "4g", 0, 0.1704, 0], ["Tl", "4h", 0, 0.3354, 0.5], ["Rh", "2c", 0, 0, 0.5], ["O", "4i", 0.2316, 0, 0.3321], ["O", "8j", 0.2022, 0.1466, 0.6681]], "relaxed_in": "r²SCAN", "before_relaxation": {"source": "a calculated one from the Alexandria database", "space_group": "C2/m", "cell": {"a": 5.934, "b": 10.066, "c": 6.799, "beta": 107}, "sites": [["Rb", "4g", 0, 0.1698, 0], ["Tl", "4h", 0, 0.3355, 0.5], ["Rh", "2c", 0, 0, 0.5], ["O", "4i", 0.2307, 0, 0.3314], ["O", "8j", 0.201, 0.1461, 0.6686]]}}, "values": {"formation_energy_eV_per_atom": -1.087, "energy_above_hull_meV_per_atom": 3, "cohesive_energy_eV_per_atom": 3.65, "band_gap_eV": 0.0, "states_at_fermi_level_per_eV_per_atom": 0.3, "unenhanced_sommerfeld_coefficient_mJ_per_K2_per_mol_of_atoms": 0.71, "density_g_per_cm3": 6.97, "volume_Å3_per_atom": 16.87, "magnetic_order": "ferromagnetic", "kind_of_order_is_decided_in_this_method": false, "net_moment_μB_per_formula_unit": 1.0, "formation_energy_with_spin_orbit_eV_per_atom": -1.07, "band_gap_with_spin_orbit_eV": 0.0, "states_at_fermi_level_with_spin_orbit_per_eV_per_atom": 0.3, "dimensions_of_bonding": 3, "is_polar": false, "nearest_neighbours_Å": {"Rh–O": 2.0, "Tl–O": 2.31, "Rb–O": 2.81}, "neighbours": {"Rb": "6 O (2 at 2.81, 2 at 2.82 and 2 at 3.00 Å)", "Tl": "6 O (2 at 2.31, 2 at 2.32 and 2 at 2.34 Å) [TlO₆ octahedron, angles 72 to 102°]", "Rh": "6 O at 2.00 Å [RhO₆ octahedron, angles 86 to 94°]", "O1": "1 Rh at 2.00 Å, 2 Tl at 2.31 Å and 2 Rb at 2.81 Å", "O2": "1 Rh at 2.00 Å, 2 Tl at 2.32 and 2.34 Å and 2 Rb at 2.82 and 3.00 Å"}, "shortest_distances_of_other_pairs_Å": {"Tl–Tl": 3.26, "Rb–Rb": 3.31, "Tl–Rh": 3.32, "Rb–Tl": 3.74, "Rb–Rh": 3.76}, "lowest_mixture_of_other_formulas": [{"formula": "RbTlO2", "space_group": "R-3m", "share_of_atoms": 0.545, "formation_energy_eV_per_atom": -1.12, "structure_is_from": "the Materials Project"}, {"formula": "RbRh4O8", "space_group": "C2/m", "share_of_atoms": 0.295, "formation_energy_eV_per_atom": -1.115, "structure_is_by_analogy": true}, {"formula": "RbTl3O5", "space_group": "Pnma", "share_of_atoms": 0.136, "formation_energy_eV_per_atom": -0.937, "structure_is_from": "the Materials Project"}, {"formula": "RbO2", "space_group": "Immm", "share_of_atoms": 0.023, "formation_energy_eV_per_atom": -0.936, "structure_is_by_analogy": true}], "energy_above_that_mixture_meV_per_atom": 3}, "notes_on_the_results": {"notes": ["Through its 6 O, Tl shares edges with 3 Tl and 3 Rh. Through its 6 O, Rh shares edges with 6 Tl. That count leaves out Rb.", "The relaxed crystal is itself among the listed phases, one from Alexandria.", "The magnetic order is undecided, since the lowest states are too close to rank with confidence.", "Its Fermi level lies about 0.4 eV below a gap of about 0.8 eV, with 1 hole between them for every 11 atoms."]}, "run_times": {"relaxation_and_ground_state": ["The learned potential PET-MAD, first guess at the structure, which DFT may not use (11 atoms): 12 s on 4 vCPUs (AMD EPYC).", "Our DFT code, r²SCAN single point, 7 runs (11 atoms): from 11 s (100 k-points, light settings) to 38 s (128 k-points, spin-polarised, light settings) on 4 vCPUs (Intel Xeon), summing to 2.4 min.", "Our DFT code, r²SCAN single point, 9 runs (spin-polarised): from 6 s (22 atoms, 64 k-points, light settings) to 63 s (44 atoms, 32 k-points, light settings) on 16 vCPUs, summing to 3.5 min.", "Our DFT code, r²SCAN relaxation, 2 runs (spin-polarised): 29 s (11 atoms, 192 k-points, 5 steps) and 3.1 min (22 atoms, 120 k-points, 11 steps) on 16 vCPUs (Intel Xeon).", "Our DFT code, r²SCAN single point with band energies, 3 runs (11 atoms, 504 k-points, spin-polarised): from 26 s (bands at 19 k-points) to 38 s (bands at 364 k-points) on 16 vCPUs (Intel Xeon), summing to 93 s.", "Our DFT code, r²SCAN single point with density of states (11 atoms, 100 k-points, 800-point k-mesh for the density of states, spin-polarised): 7 s on 16 vCPUs (AMD EPYC).", "Our DFT code, r²SCAN+SOC single point with density of states (11 atoms, 100 k-points, 800-point k-mesh for the density of states): 23 s on 16 vCPUs (AMD EPYC).", "Together these used 2.6 vCPU-hours."]}}